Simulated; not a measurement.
{"formula": "MnAuBr4", "space_group": "P-1", "property": "refractive index and optical absorption", "method": {"name": "r²SCAN+U+rVV10 by independent particles, moved to HSE06's gap, without excitons, local fields, phonons or spin–orbit coupling", "program": "dft", "known_error": "We have no test on magnets, and in our tests on 54 other crystals with direct gaps over 1.2 eV, it missed the refractive index measured below the gap by 3% on average."}, "notes": ["Those differ slightly, which adds to the error of any difference between the runs, and can by itself fail a check.", "Spin–orbit coupling, which is left out, may change the gap and this spectrum.", "HSE06 can hold up moments and open a false gap in a compound that is really a metal, as many with one d electron or a mixed valence are.", "The onsets share the error of HSE06's gap. In our tests on 44 magnetic insulators of 3d metals, HSE06 missed the measured gap, mostly an edge of absorption, by 0.7 eV on average, and was usually too wide.", "The remaining notes are on the crystal's structure and ground state.", "r²SCAN+U+rVV10 can choose the wrong magnetic order, or give one to a crystal that really has none."], "caution": "Some of these results are doubtful; see the notes after them.", "structure": {"cell": {"a": 6.607, "b": 6.671, "c": 7.894, "alpha": 94.34, "beta": 92.13, "gamma": 103.59}, "sites": [["Mn", "2i", 0.2378, 0.0073, 0.3812], ["Au", "2i", 0.2519, 0.4938, 0.1367], ["Br", "2i", 0.0218, 0.7405, 0.1148], ["Br", "2i", 0.0337, 0.7742, 0.6023], ["Br", "2i", 0.458, 0.2309, 0.1521], ["Br", "2i", 0.4918, 0.2342, 0.6404]], "relaxed_in": "r²SCAN+U+rVV10 (U = 1.7 eV on Mn)", "starting_structure": "a calculated one from the Alexandria database"}, "values": {"refractive_index_at_long_wavelengths": 2.69, "electronic_permittivity": 7.49, "refractive_index_at_589_nm": 2.37, "refractive_index_at_589_nm_by_polarisation": {"at 45° from c": 2.51, "another way at 45° from c": 2.08, "at 31° from b": 2.53}, "birefringence_at_long_wavelengths": 1.197, "birefringence_at_589_nm": 0.449, "abbe_number": null, "onset_of_direct_absorption_at_1_per_μm_eV": 1.09, "onset_above_band_gap_eV": 0.07, "onset_of_direct_absorption_at_10_per_μm_eV": 1.24, "direct_absorption_at_589_nm_per_μm": 24, "efficiency_of_an_ideal_solar_cell_0.5_μm_thick_by_direct_absorption_percent": 30.1}, "ground_state": {"method": "r²SCAN+U+rVV10", "program": "dft", "energy_above_hull_meV_per_atom": 79, "magnetic_order": "antiferromagnetic"}, "notes_on_the_results": {"notes": ["Every transition is moved up by 0.61 eV, which makes the least direct gap 1.07 eV, as in HSE06. The band gap in HSE06 is 1.03 eV, and without phonons nothing is absorbed between the two.", "The transition across r²SCAN+U+rVV10's least direct gap is forbidden or nearly so: its Kane energy 2|p|²/m is under 0.01 eV. The first transition at that point whose mean Kane energy is 1 eV or more lies 0.82 eV higher.", "The polarisations' onsets lie close together: their spread, from where one reaches 1 per μm to where all do, is 0.03 eV.", "Up to 8 eV, the mean ε₂, smoothed by 0.1 eV, has peaks of 6.8 at 1.4 eV, 7.9 at 1.9 eV and 4.9 at 6.9 eV.", "Light of 589 nm lies above the direct gap, so the index there is the real part of a complex one, which we haven't tested and which can change fast with the wavelength. The mean index doesn't rise from 656 nm to 486, where it is 3.03 and 2.01, so it has no Abbe number.", "The mean indices, the absorption, its onsets and the efficiency are from n and k averaged over the three principal polarisations, whose permittivities are the eigenvalues of the complex tensor. The electronic permittivity is the mean of those eigenvalues in the static limit, and so needn't be the mean index squared. At 589 nm the three polarisations have indices of 2.07, 2.51 and 2.54, and coefficients 4πk/λ of 6.8, 5.1 and 61 per μm. Where the polarisations differ much, a real film or powder can be far from their mean, depending on its grains' size and orientation. Strong transitions at lower photon energies push at least one polarisation's ε₁ near or below zero there. Local fields and those transitions' lifetimes would move and weaken that resonance, so the values at this wavelength are only rough.", "Sunlight (AM1.5G) offers 46.8 mA/cm² above the band gap of 1.03 eV, of which a film 500 nm thick on a mirror, with no reflection at its front, absorbs 44.5. With only the radiative loss of a perfect absorber with that gap, a film's efficiency would be 30.1%. That is as uncertain as the absorption near the edge.", "The shift exceeds the gap that it corrects, so the strength of the absorption near the edge is uncertain. Where that absorption is strong, the index is uncertain too, even at long wavelengths. In a magnet one shift for all transitions is crude, and those within an ion's own shell, which colour many such crystals, are missing. If p, d or f levels of Au form a band edge, spin–orbit coupling mixes them, which can brighten a weak or forbidden transition, though not one that parity forbids.", "The remaining notes are on the crystal's structure and ground state.", "The crystal's relaxation began in space group C2/c with 12 atoms in the primitive cell, and didn't keep that symmetry.", "The crystal has moments on Au, which has no U, and in our tests on such compounds the gap in r²SCAN+U+rVV10 was typically a third of HSE06's."]}, "run_times": {"this_property": ["HSE06 single point with band energies (24 atoms, 12 k-points, bands at 10 k-points, spin-polarised): 1.7 min on 32 vCPUs (Intel Xeon).", "PBEsol+U single point (24 atoms, 4 k-points, spin-polarised): 13 s on 4 vCPUs (Intel Xeon).", "PBEsol+U single point (24 atoms, 4 k-points, spin-polarised): 11 s on 16 vCPUs (Intel Xeon).", "PBEsol+U search for the lowest filling of the orbitals (24 atoms, 4 k-points, spin-polarised, light settings): 41 s on 4 vCPUs (Intel Xeon).", "HSE06 single point with band energies (24 atoms, 12 k-points, bands at 10 k-points, spin-polarised): 37 min on 32 vCPUs (Intel Xeon).", "r²SCAN+U+rVV10 single point with independent-particle optics, 2 runs (24 atoms, 60 k-points, spin-polarised): 1.7 min (1 k-point for the optics, 51 empty bands) and 72 min (140 empty bands, k·p interpolation between the k-points) on 16 vCPUs (Intel Xeon).", "Together these used 40 vCPU-hours."]}}